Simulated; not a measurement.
{"formula": "Sr2Ir(OH)8", "space_group": "P2_1/c", "property": "band gap", "method": {"name": "HSE06, without phonons or spin–orbit coupling", "program": "The DFT code (and the DFT code for the ground state's spin–orbit coupling)", "known_error": "In our one test on a magnet of a 4d or 5d metal HSE06's gap was about 2 eV wider than the measured one, and in 44 magnetic insulators of 3d metals it missed by 0.7 eV on average."}, "notes": ["The least direct gap is taken within one spin.", "HSE06's band edges were sought on its k-mesh, at points where the ground state's bands lie at or near their edges, and where its own levels pointed to a narrower gap. So a place that symmetry doesn't fix is usually taken from those bands, and is only rough.", "Spin–orbit coupling, which is left out, may change this gap.", "An atomic sphere holds only a third to three quarters of a 4d or 5d ion's spin.", "Coordinates of k are in the reciprocal axes of the conventional cell.", "The remaining notes are on the crystal's structure and ground state.", "The magnetic orders were compared without spin–orbit coupling, which is strong on Ir, and can change which is lowest.", "r²SCAN can choose the wrong magnetic order, or give one to a crystal that really has none."], "caution": "The crystal's structure or ground state is in some doubt; see the notes after the results.", "structure": {"cell": {"a": 5.966, "b": 11.012, "c": 5.955, "beta": 112.73}, "sites": [["Sr", "4e", 0.2768, 0.1263, 0.6065], ["Ir", "2a", 0, 0, 0], ["O", "4e", 0.0224, 0.1695, 0.8758], ["O", "4e", 0.1144, 0.5629, 0.2495], ["O", "4e", 0.3485, 0.0272, 0.2324], ["O", "4e", 0.4388, 0.7299, 0.4715], ["H", "4e", 0.1393, 0.695, 0.734], ["H", "4e", 0.2395, 0.6259, 0.3346], ["H", "4e", 0.3611, 0.7406, 0.0761], ["H", "4e", 0.411, 0.0912, 0.1607]], "relaxed_in": "r²SCAN", "starting_structure": "a measured one from the Crystallography Open Database"}, "values": {"band_gap_eV": 2.14, "gap_type": "indirect, but nearly direct", "valence_top_at": "zone-boundary point k = (0.5, 0.5, −0.5)", "conduction_bottom_at": "zone-boundary point k = (0, 0.5, 0.5)", "least_direct_gap_eV": 2.16, "least_direct_gap_at": "near k = (0.02, 0, −0.4)", "band_gap_with_spin_orbit_eV": null, "sizes_of_the_largest_moments_within_atomic_spheres_μB": {"Ir": 0.54}}, "ground_state": {"method": "r²SCAN", "program": "The DFT code, and the DFT code for spin–orbit coupling, in r²SCAN's locally collinear form", "energy_above_hull_meV_per_atom": 0, "band_gap_eV": 0.75, "band_gap_with_spin_orbit_eV": 0.79, "magnetic_order": "ferromagnetic", "kind_of_order_is_decided_in_this_method": false}, "notes_on_the_results": {"notes": ["Both edges belong to the minority spin.", "HSE06 with spin–orbit coupling isn't set up here for magnets. The change that the coupling makes in r²SCAN would leave a gap of 2.19 eV, but what it does to this partly filled shell there needn't hold in HSE06.", "The remaining notes are on the crystal's structure and ground state.", "The magnetic order is undecided, since the lowest states are too close to rank with confidence.", "The gap depends on the order: in r²SCAN and on the same k-points, another state, with opposed spins and no net moment, has a gap that is 0.06 eV wider.", "The two runs' gaps are 0.81 eV with the coupling and 0.77 eV without it, and the gap that is given adds that change to the ground state's own. With the coupling, single spins ended up to 86° from their starting order and axis, so its changes include that.", "With spin–orbit coupling, Ir's spin density can point many ways within each atom, and r²SCAN has no unique form for that. The run with it takes the locally collinear form, which follows the spin's direction at each point. The gap and Ir's spin can depend strongly on that choice, and on the code. The projected form, which is the DFT code's default and takes only the spin along one axis, tends to give narrower gaps, and the multicollinear form wider ones. None is known to be the most accurate."]}, "run_times": {"this_property": ["HSE06 single point with band energies (38 atoms, 20 k-points, bands at 7 k-points, spin-polarised): 90 s on 16 vCPUs (AMD EPYC)."]}}